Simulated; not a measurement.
{"formula": "C16H13CuIN2P", "space_group": "P-1", "property": "Bader charges", "method": {"name": "r²SCAN+rVV10, with Bader's analysis of the density", "program": "our DFT code", "known_error": "In our tests on over 100 crystals, our DFT code's and VASP's mean charges of an element differed by 0.01 e in the median, and by about 0.3 e at most, in perchlorates, where our DFT code's match a calculation with all the electrons."}, "notes": ["Sites are numbered by element in the order of the structure's list, and are given only where an element's atoms differ by 0.05 e or more.", "A Bader charge is not an oxidation state: in a salt it's usually smaller, and in an alloy it also counts how the atoms share the space.", "Our own script averages the atoms' charges, and gives any maximum of the density on a bond between two like atoms of a non-metal or metalloid to those atoms.", "The values leave out spin–orbit coupling.", "The remaining notes are on the crystal's structure and ground state.", "r²SCAN binds monovalent Cu in halides too weakly against divalent Cu and the metal, by 0.3 to 0.5 eV for each Cu atom in our tests against measurement. So it makes the real CuCl, CuBr and CuI unstable, and halides with less Cu too stable.", "r²SCAN+rVV10 puts Cu's and Ag's filled d levels too high, so such a compound's gap is typically 0.6 to 1.1 eV too narrow, and can close."], "values": {"mean_charges_e": {"N": -1.31, "H": 0.08, "Cu": 0.53, "C": 0.0, "P": 1.77, "I": -0.6}, "charges_of_unlike_sites_e": {"H1": 0.1, "H2": 0.08, "H3": 0.11, "H4": 0.08, "H5": 0.07, "H6": 0.07, "H7": 0.08, "H8": 0.06, "H9": 0.04, "H10": 0.07, "H11": 0.07, "H12": 0.08, "H13": 0.08, "C1": -0.02, "C2": -0.01, "C3": -0.05, "C4": 0.51, "C5": -0.02, "C6": 0.52, "C7": -0.05, "C8": -0.65, "C9": -0.03, "C10": -0.02, "C11": -0.05, "C12": -0.04, "C13": -0.05, "C14": -0.04, "C15": -0.03, "C16": -0.04}, "mean_basin_volumes_Å3": {"N": 12.9, "H": 6.6, "Cu": 14.2, "C": 11.4, "P": 11.7, "I": 53.1}}, "structure": {"cell": {"a": 9.046, "b": 9.352, "c": 9.573, "alpha": 89.87, "beta": 91.87, "gamma": 110.76}, "sites": [["N", "2i", 0.0348, 0.2584, 0.0133], ["N", "2i", 0.1797, 0.6018, 0.8289], ["H", "2i", 0.0926, 0.0517, 0.6818], ["H", "2i", 0.115, 0.8336, 0.3148], ["H", "2i", 0.1512, 0.5378, 0.6209], ["H", "2i", 0.2057, 0.1931, 0.1114], ["H", "2i", 0.2573, 0.0629, 0.9002], ["H", "2i", 0.2905, 0.9661, 0.5571], ["H", "2i", 0.3542, 0.5913, 0.3623], ["H", "2i", 0.3933, 0.8633, 0.7608], ["H", "2i", 0.3823, 0.968, 0.0943], ["H", "2i", 0.4137, 0.2385, 0.496], ["H", "2i", 0.4173, 0.5201, 0.6053], ["H", "2i", 0.3956, 0.4019, 0.1865], ["H", "2i", 0.4912, 0.3251, 0.967], ["Cu", "2i", 0.0479, 0.4103, 0.1678], ["C", "2i", 0.0409, 0.8285, 0.2225], ["C", "2i", 0.0758, 0.1076, 0.7756], ["C", "2i", 0.0582, 0.7532, 0.1019], ["C", "2i", 0.1411, 0.1883, 0.013], ["C", "2i", 0.1671, 0.1143, 0.8966], ["C", "2i", 0.2334, 0.5648, 0.7104], ["C", "2i", 0.2766, 0.6384, 0.9437], ["C", "2i", 0.3551, 0.7676, 0.2183], ["C", "2i", 0.3898, 0.041, 0.6197], ["C", "2i", 0.3833, 0.5582, 0.7018], ["C", "2i", 0.4122, 0.7104, 0.3346], ["C", "2i", 0.4323, 0.6428, 0.9401], ["C", "2i", 0.4264, 0.9221, 0.1841], ["C", "2i", 0.4473, 0.9829, 0.7347], ["C", "2i", 0.4597, 0.1941, 0.5853], ["C", "2i", 0.4853, 0.5998, 0.8182], ["P", "2i", 0.1889, 0.6416, 0.1133], ["I", "2i", 0.1038, 0.2881, 0.3963]], "relaxed_in": "r²SCAN+rVV10", "starting_structure": "a measured one from the Crystallography Open Database"}, "ground_state": {"method": "r²SCAN+rVV10", "program": "our DFT code", "energy_above_hull_meV_per_atom": 213, "magnetic_order": "none"}, "run_times": {"this_property": ["Our DFT code, r²SCAN+rVV10 single point with Bader charges (68 atoms, 48 k-points): 74 s on 16 vCPUs (Intel Xeon)."]}}